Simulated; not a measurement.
{"material": "amorphous Hf₂La₂O₇ on InGaP₂", "family": "amorphous insulators on silicon, germanium and other cubic channels", "design": {"channel": "InGaP2", "host": "La", "guest": "Hf", "share": 0.5, "nitrogen": 0}, "what": "one periodic stack of amorphous Hf₂La₂O₇ and InGaP₂(001), with two interfaces", "formula": "Ga24Hf22In24La22O89P40", "method": "A stack is periodic, with two abrupt interfaces on InGaP₂(001), and has no native oxide, interlayer, hydrogen or fixed charge. Both of the channel's faces end in Ga and In. The insulator has just enough extra anions to take the electrons of the faces' cut bonds. The channel is an unstrained, ordered cell of eight atoms, and not a random alloy. The insulator was melted and quenched between the faces by the learned potential PET-MAD, with every mass set to 25 u, under restraints that keep the channel whole, its back bonds free of anions, the anions apart and the film unpolarised. Then r²SCAN relaxed it for up to about eight steps at one k-point, with the channel's inner planes held, and lined up the two sides by the potentials at their atoms. The insulator's edges are medians over 6 cells of the glass alone, which PET-MAD quenched and r²SCAN relaxed. They are from PBE0 with 1/ε∞ of exact exchange, in one snapshot of PET-MAD's zero-point and 300 K vibrations. The channel's edges are HSE06's at r²SCAN's lattice, with the valence edge raised as spin–orbit coupling raises r²SCAN's. The code is our DFT code, but for the channel's lattice and spin–orbit shift and the glass's ε∞, which are VASP's.", "check_against_measurements": {"summary": "This method failed its check, against internal photoemission from one group on 12 channels and photoemission from seven groups on silicon. Between channels, a change in the insulator's conduction edge over the channel's valence edge was 0.68 eV off (root mean square), where 0.5 was allowed and predicting no change gives 0.70. A change of insulator was 0.69 eV off for electrons, against 0.64, and 0.87 for holes, against 0.92. Without silica, both were about twice as far off as predicting no change. Against internal photoemission, the conduction edges of insulators other than silica lay 0.5 eV too low on silicon, on average, and 0.5 eV too high on germanium. Barriers for holes were 0.7 eV too high on average, and Al₂O₃'s and HfO₂'s on silicon 0.9 to 2.3 eV too high. Nine of the alloy channels weren't compared, SiGe among them. The channel's gap, which the barrier for electrons subtracts, is unchecked, as are the density, the permittivity and the bonds.", "properties": {}}, "caveats": ["The potential feels no long-range field, and it sets where the ions near the interface end up, and so the interface's dipole. Melting eight pairs again in r²SCAN moved their mean barriers by up to 0.7 eV, and the standard errors leave that out.", "A stack has a gap if r²SCAN gives it over 0.3 eV at its one k-point. The others are averaged in, and the mean is unsound if they are the majority.", "By our own rule, a cell is partly crystallised if its cations' strongest Bragg peak is over half a perfect crystal's. Glassy ones have 0.15 to 0.4 of it, and some lie between.", "The hybrid's gaps of these glasses can miss those of real films by about 2 eV either way. Silica's is 9.9 eV against a measured 8.9 (Afanas'ev and Stesmans, 2000)."], "this_stack": {"electron_barrier_ev": 1.878, "hole_barrier_ev": 2.146, "r2scan_gap_at_one_k_point_ev": 1.914}, "mean_of_all_stacks": {"electron_barrier_ev": 1.782, "hole_barrier_ev": 2.241, "percent_with_a_gap": 100.0}, "partly_crystallised": false, "strongest_bragg_peak_of_the_cations": 0.302, "mean_atom_of_the_channel_faces": {"bonds_to_insulator_anions": 2.125, "bonds_to_insulator_cations": 0.125, "bonds_along_the_face": 0.0, "share_with_under_four_bonds": 0.0}, "largest_force_left_ev_angstrom": 0.285, "quench_ps": 14.1, "structure_from_learned_potential": {"lattice_angstrom": [[11.355, 0.0, 0.0], [0.0, 11.355, 0.0], [0.0, 0.0, 32.192]], "sites_fractional": [["Ga", 0.0322, 0.9908, 0.4648], ["In", 0.2115, 0.2439, 0.4455], ["Ga", 0.9888, 0.5079, 0.4326], ["In", 0.2939, 0.7961, 0.4447], ["Ga", 0.4889, 0.0155, 0.423], ["In", 0.7265, 0.2055, 0.4392], ["Ga", 0.5519, 0.5341, 0.4386], ["In", 0.7387, 0.8186, 0.4515], ["P", 0.1133, 0.3821, 0.3952], ["P", 0.3636, 0.1498, 0.394], ["P", 0.1222, 0.8832, 0.4058], ["P", 0.3987, 0.6361, 0.4013], ["P", 0.6257, 0.3739, 0.3988], ["P", 0.8964, 0.1175, 0.399], ["P", 0.6158, 0.8842, 0.3907], ["P", 0.8717, 0.6521, 0.4005], ["Ga", 0.9936, 0.2482, 0.3533], ["In", 0.2445, 0.0005, 0.3529], ["Ga", 0.0003, 0.7546, 0.3556], ["In", 0.2591, 0.508, 0.3545], ["Ga", 0.5016, 0.2604, 0.3527], ["In", 0.7611, 0.01, 0.3511], ["Ga", 0.5034, 0.7504, 0.3513], ["In", 0.7577, 0.507, 0.354], ["P", 0.1144, 0.125, 0.3086], ["P", 0.3856, 0.375, 0.3086], ["P", 0.1144, 0.625, 0.3086], ["P", 0.3856, 0.875, 0.3086], ["P", 0.6144, 0.125, 0.3086], ["P", 0.8856, 0.375, 0.3086], ["P", 0.6144, 0.625, 0.3086], ["P", 0.8856, 0.875, 0.3086], ["Ga", 0.0, 0.0, 0.2645], ["In", 0.25, 0.25, 0.2645], ["Ga", 0.0, 0.5, 0.2645], ["In", 0.25, 0.75, 0.2645], ["Ga", 0.5, 0.0, 0.2645], ["In", 0.75, 0.25, 0.2645], ["Ga", 0.5, 0.5, 0.2645], ["In", 0.75, 0.75, 0.2645], ["P", 0.1144, 0.375, 0.2205], ["P", 0.3856, 0.125, 0.2205], ["P", 0.1144, 0.875, 0.2205], ["P", 0.3856, 0.625, 0.2205], ["P", 0.6144, 0.375, 0.2205], ["P", 0.8856, 0.125, 0.2205], ["P", 0.6144, 0.875, 0.2205], ["P", 0.8856, 0.625, 0.2205], ["Ga", 0.0, 0.25, 0.1764], ["In", 0.25, 0.0, 0.1764], ["Ga", 0.0, 0.75, 0.1764], ["In", 0.25, 0.5, 0.1764], ["Ga", 0.5, 0.25, 0.1764], ["In", 0.75, 0.0, 0.1764], ["Ga", 0.5, 0.75, 0.1764], ["In", 0.75, 0.5, 0.1764], ["P", 0.1144, 0.125, 0.1323], ["P", 0.3856, 0.375, 0.1323], ["P", 0.1144, 0.625, 0.1323], ["P", 0.3856, 0.875, 0.1323], ["P", 0.6144, 0.125, 0.1323], ["P", 0.8856, 0.375, 0.1323], ["P", 0.6144, 0.625, 0.1323], ["P", 0.8856, 0.875, 0.1323], ["Ga", 0.9963, 0.0029, 0.0897], ["In", 0.2504, 0.2524, 0.0884], ["Ga", 0.0024, 0.4985, 0.0875], ["In", 0.2628, 0.7393, 0.0871], ["Ga", 0.505, 0.994, 0.09], ["In", 0.7528, 0.2482, 0.0874], ["Ga", 0.4972, 0.4991, 0.0876], ["In", 0.7534, 0.7485, 0.0868], ["P", 0.1225, 0.3785, 0.0419], ["P", 0.385, 0.1147, 0.0495], ["P", 0.1163, 0.8739, 0.0506], ["P", 0.3964, 0.6203, 0.0357], ["P", 0.6003, 0.3626, 0.0453], ["P", 0.8944, 0.1266, 0.0405], ["P", 0.6191, 0.8789, 0.0423], ["P", 0.8866, 0.617, 0.0422], ["Ga", 0.0307, 0.2389, 0.9975], ["In", 0.2415, 0.999, 0.0074], ["Ga", 0.0184, 0.7487, 0.0063], ["In", 0.2357, 0.5125, 0.9924], ["Ga", 0.492, 0.2225, 0.0014], ["In", 0.7335, 0.0285, 0.9996], ["Ga", 0.541, 0.7339, 0.9949], ["In", 0.7272, 0.4961, 0.0049], ["La", 0.5883, 0.531, 0.6259], ["Hf", 0.5746, 0.202, 0.5915], ["O", 0.0436, 0.4963, 0.7095], ["O", 0.974, 0.8549, 0.7327], ["O", 0.699, 0.3893, 0.9516], ["O", 0.0328, 0.3599, 0.5478], ["O", 0.8028, 0.4953, 0.6181], ["O", 0.942, 0.0777, 0.8764], ["O", 0.4111, 0.9365, 0.4668], ["O", 0.9501, 0.3092, 0.9554], ["O", 0.1752, 0.745, 0.7051], ["O", 0.4654, 0.9956, 0.7809], ["O", 0.1726, 0.0301, 0.8878], ["O", 0.8094, 0.319, 0.7318], ["O", 0.2401, 0.5157, 0.7761], ["O", 0.3952, 0.4283, 0.8709], ["O", 0.8303, 0.6671, 0.7352], ["O", 0.4341, 0.8882, 0.5488], ["La", 0.0635, 0.6483, 0.9105], ["La", 0.4788, 0.6681, 0.5302], ["La", 0.6247, 0.6608, 0.7504], ["O", 0.7173, 0.1914, 0.7863], ["Hf", 0.5298, 0.0107, 0.5139], ["O", 0.1448, 0.0013, 0.6672], ["Hf", 0.6438, 0.3395, 0.7606], ["O", 0.7354, 0.2512, 0.6134], ["O", 0.8027, 0.1664, 0.4987], ["O", 0.8063, 0.3841, 0.5374], ["O", 0.2048, 0.487, 0.9294], ["O", 0.811, 0.8672, 0.6046], ["Hf", 0.0179, 0.6822, 0.7163], ["O", 0.2544, 0.0262, 0.5868], ["Hf", 0.6027, 0.9225, 0.8133], ["O", 0.2332, 0.3338, 0.7232], ["La", 0.9943, 0.1252, 0.6547], ["La", 0.1542, 0.1805, 0.5549], ["Hf", 0.1542, 0.3767, 0.6709], ["O", 0.6966, 0.7681, 0.8219], ["O", 0.3399, 0.9929, 0.9532], ["La", 0.5365, 0.9772, 0.9201], ["O", 0.9832, 0.3449, 0.6452], ["O", 0.4577, 0.1533, 0.6309], ["O", 0.6177, 0.5219, 0.8809], ["Hf", 0.8316, 0.6894, 0.6068], ["O", 0.2784, 0.7388, 0.506], ["O", 0.458, 0.5974, 0.79], ["O", 0.6243, 0.4852, 0.7045], ["Hf", 0.3066, 0.0698, 0.6482], ["O", 0.1921, 0.7586, 0.5841], ["O", 0.1569, 0.2542, 0.8961], ["La", 0.3701, 0.1888, 0.7777], ["O", 0.4951, 0.8685, 0.857], ["O", 0.8921, 0.9136, 0.4786], ["O", 0.9496, 0.1597, 0.5775], ["O", 0.5871, 0.0963, 0.4598], ["Hf", 0.4209, 0.3657, 0.5276], ["O", 0.269, 0.5031, 0.6597], ["Hf", 0.874, 0.3408, 0.5935], ["O", 0.6715, 0.4866, 0.7912], ["O", 0.4112, 0.1318, 0.8858], ["La", 0.5436, 0.2975, 0.9028], ["O", 0.8423, 0.0638, 0.6983], ["La", 0.1626, 0.9447, 0.737], ["La", 0.2914, 0.724, 0.6476], ["Hf", 0.2247, 0.4059, 0.875], ["O", 0.9386, 0.6446, 0.5599], ["O", 0.689, 0.7014, 0.6504], ["O", 0.7594, 0.2767, 0.8771], ["La", 0.079, 0.3839, 0.7738], ["O", 0.531, 0.3158, 0.8167], ["O", 0.4819, 0.3143, 0.7377], ["Hf", 0.804, 0.141, 0.8398], ["O", 0.5262, 0.7912, 0.942], ["O", 0.273, 0.2881, 0.504], ["O", 0.7647, 0.9541, 0.9398], ["O", 0.1964, 0.2283, 0.6367], ["Hf", 0.8728, 0.154, 0.7494], ["O", 0.1145, 0.5155, 0.8478], ["Hf", 0.4839, 0.9193, 0.715], ["O", 0.2059, 0.2873, 0.8201], ["La", 0.5737, 0.8634, 0.6119], ["O", 0.3898, 0.9074, 0.6503], ["O", 0.6097, 0.9512, 0.6741], ["O", 0.6313, 0.0399, 0.5684], ["La", 0.6972, 0.6869, 0.9035], ["O", 0.0327, 0.6618, 0.7825], ["O", 0.8816, 0.3977, 0.4572], ["Hf", 0.1899, 0.6571, 0.8075], ["O", 0.602, 0.1343, 0.9705], ["Hf", 0.2508, 0.8823, 0.548], ["O", 0.1269, 0.967, 0.5143], ["O", 0.463, 0.68, 0.6035], ["Hf", 0.9201, 0.9357, 0.915], ["O", 0.3351, 0.5086, 0.5465], ["O", 0.993, 0.836, 0.9577], ["O", 0.6731, 0.0315, 0.8561], ["Hf", 0.5253, 0.4883, 0.8307], ["O", 0.6421, 0.6481, 0.4682], ["O", 0.4532, 0.7469, 0.7104], ["La", 0.8355, 0.4814, 0.6899], ["O", 0.0586, 0.1666, 0.4789], ["O", 0.3956, 0.2653, 0.9564], ["O", 0.1241, 0.6532, 0.9805], ["Hf", 0.1005, 0.1494, 0.8461], ["Hf", 0.8389, 0.3832, 0.9184], ["O", 0.3477, 0.0513, 0.7127], ["O", 0.5049, 0.4652, 0.4884], ["Hf", 0.2733, 0.1404, 0.9267], ["La", 0.7918, 0.8647, 0.6914], ["O", 0.8732, 0.5526, 0.9102], ["O", 0.9595, 0.2236, 0.8111], ["O", 0.2473, 0.8113, 0.7863], ["O", 0.8587, 0.0131, 0.7928], ["O", 0.1477, 0.1391, 0.9771], ["La", 0.8119, 0.5706, 0.5098], ["O", 0.6606, 0.8917, 0.5063], ["O", 0.9368, 0.6885, 0.6593], ["O", 0.1896, 0.0564, 0.8031], ["O", 0.6658, 0.6429, 0.976], ["O", 0.9022, 0.8051, 0.8774], ["La", 0.3762, 0.4933, 0.7266], ["La", 0.2967, 0.9111, 0.8465], ["La", 0.8867, 0.8083, 0.8011], ["O", 0.1954, 0.7367, 0.8642], ["O", 0.0334, 0.5709, 0.4823], ["O", 0.6398, 0.873, 0.7503], ["O", 0.4817, 0.1838, 0.5349], ["O", 0.5239, 0.3731, 0.5799], ["La", 0.1371, 0.5814, 0.5406], ["Hf", 0.9252, 0.2888, 0.5015], ["O", 0.6846, 0.6477, 0.5648], ["La", 0.8284, 0.9943, 0.544], ["O", 0.0297, 0.1956, 0.7252]]}, "structure_after_r2scan": {"lattice_angstrom": [[11.355, 0.0, 0.0], [0.0, 11.355, 0.0], [0.0, 0.0, 32.192]], "sites_fractional": [["Ga", 0.0291, 0.9826, 0.4647], ["In", 0.2067, 0.2368, 0.4459], ["Ga", 0.9858, 0.5012, 0.4319], ["In", 0.2902, 0.7897, 0.4441], ["Ga", 0.4858, 0.0107, 0.4223], ["In", 0.723, 0.1981, 0.4393], ["Ga", 0.5507, 0.5265, 0.4381], ["In", 0.7359, 0.8105, 0.4506], ["P", 0.1125, 0.3773, 0.3949], ["P", 0.3617, 0.148, 0.3942], ["P", 0.1198, 0.879, 0.4052], ["P", 0.3981, 0.6325, 0.4008], ["P", 0.625, 0.3683, 0.3981], ["P", 0.8949, 0.1164, 0.3983], ["P", 0.6144, 0.8812, 0.39], ["P", 0.8712, 0.6496, 0.4003], ["Ga", 0.9925, 0.2464, 0.353], ["In", 0.2432, 0.9983, 0.3532], ["Ga", 0.9998, 0.7529, 0.3556], ["In", 0.2574, 0.5057, 0.3548], ["Ga", 0.4999, 0.258, 0.3524], ["In", 0.7599, 0.0083, 0.3511], ["Ga", 0.5018, 0.7483, 0.3511], ["In", 0.7561, 0.5049, 0.3543], ["P", 0.1144, 0.125, 0.3086], ["P", 0.3856, 0.375, 0.3086], ["P", 0.1144, 0.625, 0.3086], ["P", 0.3856, 0.875, 0.3086], ["P", 0.6144, 0.125, 0.3086], ["P", 0.8856, 0.375, 0.3086], ["P", 0.6144, 0.625, 0.3086], ["P", 0.8856, 0.875, 0.3086], ["Ga", 0.0, 0.0, 0.2645], ["In", 0.25, 0.25, 0.2645], ["Ga", 0.0, 0.5, 0.2645], ["In", 0.25, 0.75, 0.2645], ["Ga", 0.5, 0.0, 0.2645], ["In", 0.75, 0.25, 0.2645], ["Ga", 0.5, 0.5, 0.2645], ["In", 0.75, 0.75, 0.2645], ["P", 0.1144, 0.375, 0.2205], ["P", 0.3856, 0.125, 0.2205], ["P", 0.1144, 0.875, 0.2205], ["P", 0.3856, 0.625, 0.2205], ["P", 0.6144, 0.375, 0.2205], ["P", 0.8856, 0.125, 0.2205], ["P", 0.6144, 0.875, 0.2205], ["P", 0.8856, 0.625, 0.2205], ["Ga", 0.0, 0.25, 0.1764], ["In", 0.25, 0.0, 0.1764], ["Ga", 0.0, 0.75, 0.1764], ["In", 0.25, 0.5, 0.1764], ["Ga", 0.5, 0.25, 0.1764], ["In", 0.75, 0.0, 0.1764], ["Ga", 0.5, 0.75, 0.1764], ["In", 0.75, 0.5, 0.1764], ["P", 0.1144, 0.125, 0.1323], ["P", 0.3856, 0.375, 0.1323], ["P", 0.1144, 0.625, 0.1323], ["P", 0.3856, 0.875, 0.1323], ["P", 0.6144, 0.125, 0.1323], ["P", 0.8856, 0.375, 0.1323], ["P", 0.6144, 0.625, 0.1323], ["P", 0.8856, 0.875, 0.1323], ["Ga", 0.9972, 0.0009, 0.0897], ["In", 0.2504, 0.2524, 0.0887], ["Ga", 0.0026, 0.4976, 0.0871], ["In", 0.2638, 0.737, 0.0868], ["Ga", 0.5065, 0.9913, 0.0901], ["In", 0.7537, 0.2474, 0.0873], ["Ga", 0.4987, 0.4968, 0.087], ["In", 0.7538, 0.7466, 0.0861], ["P", 0.1205, 0.3745, 0.042], ["P", 0.385, 0.1128, 0.0512], ["P", 0.1128, 0.8678, 0.0508], ["P", 0.3952, 0.6147, 0.0355], ["P", 0.6006, 0.3591, 0.0447], ["P", 0.8952, 0.1241, 0.0412], ["P", 0.6144, 0.8723, 0.0418], ["P", 0.8867, 0.6142, 0.0411], ["Ga", 0.0352, 0.2301, 0.9973], ["In", 0.2432, 0.9927, 0.0099], ["Ga", 0.0186, 0.7446, 0.004], ["In", 0.2319, 0.5078, 0.9921], ["Ga", 0.4899, 0.2174, 0.0018], ["In", 0.7309, 0.0261, 0.0022], ["Ga", 0.5411, 0.7212, 0.993], ["In", 0.7318, 0.488, 0.0032], ["La", 0.5856, 0.5216, 0.6203], ["Hf", 0.5602, 0.1865, 0.5915], ["O", 0.0276, 0.465, 0.7114], ["O", 0.9624, 0.8185, 0.7343], ["O", 0.7044, 0.3831, 0.9495], ["O", 0.0275, 0.3486, 0.5476], ["O", 0.7966, 0.4823, 0.6186], ["O", 0.9552, 0.0524, 0.8788], ["O", 0.4074, 0.9288, 0.4649], ["O", 0.952, 0.2975, 0.9557], ["O", 0.1621, 0.724, 0.7017], ["O", 0.4664, 0.9768, 0.7823], ["O", 0.1973, 0.0171, 0.8851], ["O", 0.7861, 0.2973, 0.7384], ["O", 0.2633, 0.4912, 0.7696], ["O", 0.3916, 0.4041, 0.877], ["O", 0.8147, 0.6327, 0.737], ["O", 0.426, 0.8789, 0.547], ["La", 0.0641, 0.6385, 0.907], ["La", 0.4741, 0.6621, 0.5278], ["La", 0.6052, 0.6467, 0.7492], ["O", 0.7127, 0.141, 0.7906], ["Hf", 0.5239, 0.0001, 0.5129], ["O", 0.1306, 0.9797, 0.6673], ["Hf", 0.6264, 0.2893, 0.7706], ["O", 0.7228, 0.2376, 0.6116], ["O", 0.7999, 0.1578, 0.4978], ["O", 0.8009, 0.374, 0.5364], ["O", 0.1943, 0.4763, 0.93], ["O", 0.8239, 0.8602, 0.6049], ["Hf", 0.0128, 0.6515, 0.716], ["O", 0.2429, 0.0096, 0.5871], ["Hf", 0.6132, 0.9088, 0.8137], ["O", 0.2337, 0.2932, 0.7253], ["La", 0.9769, 0.0977, 0.6504], ["La", 0.1491, 0.1683, 0.5553], ["Hf", 0.1305, 0.3367, 0.6765], ["O", 0.6933, 0.7467, 0.8197], ["O", 0.3457, 0.9821, 0.957], ["La", 0.541, 0.9601, 0.9229], ["O", 0.9656, 0.3195, 0.645], ["O", 0.4433, 0.1336, 0.6306], ["O", 0.6123, 0.4992, 0.874], ["Hf", 0.83, 0.6806, 0.6068], ["O", 0.2729, 0.7288, 0.5046], ["O", 0.4115, 0.6183, 0.8147], ["O", 0.5926, 0.4922, 0.6921], ["Hf", 0.292, 0.048, 0.6486], ["O", 0.1892, 0.7422, 0.5842], ["O", 0.155, 0.2339, 0.8987], ["La", 0.3503, 0.1614, 0.7751], ["O", 0.5067, 0.8623, 0.8582], ["O", 0.8892, 0.9046, 0.4778], ["O", 0.9414, 0.1454, 0.5751], ["O", 0.5831, 0.0901, 0.4595], ["Hf", 0.4176, 0.3563, 0.5261], ["O", 0.249, 0.4627, 0.662], ["Hf", 0.8625, 0.3278, 0.5931], ["O", 0.6061, 0.464, 0.7812], ["O", 0.427, 0.1162, 0.8907], ["La", 0.5479, 0.2825, 0.9038], ["O", 0.8454, 0.041, 0.7015], ["La", 0.145, 0.92, 0.7365], ["La", 0.2875, 0.7009, 0.6479], ["Hf", 0.2223, 0.385, 0.8784], ["O", 0.936, 0.6308, 0.5602], ["O", 0.6828, 0.7028, 0.6471], ["O", 0.7665, 0.2521, 0.8768], ["La", 0.0842, 0.3848, 0.7788], ["O", 0.5138, 0.2873, 0.8207], ["O", 0.493, 0.2612, 0.7348], ["Hf", 0.8194, 0.1133, 0.8412], ["O", 0.5192, 0.7693, 0.9398], ["O", 0.2676, 0.2804, 0.5043], ["O", 0.7552, 0.9387, 0.9451], ["O", 0.1783, 0.2012, 0.637], ["Hf", 0.8772, 0.14, 0.7503], ["O", 0.1311, 0.497, 0.8451], ["Hf", 0.4778, 0.9076, 0.717], ["O", 0.2083, 0.2677, 0.8227], ["La", 0.563, 0.8556, 0.6127], ["O", 0.3774, 0.8872, 0.6496], ["O", 0.6011, 0.941, 0.6754], ["O", 0.6239, 0.0272, 0.5678], ["La", 0.689, 0.6652, 0.899], ["O", 0.0497, 0.6249, 0.78], ["O", 0.8807, 0.3903, 0.4565], ["Hf", 0.2233, 0.6362, 0.8049], ["O", 0.6022, 0.131, 0.9717], ["Hf", 0.2436, 0.8684, 0.5479], ["O", 0.1245, 0.9568, 0.5133], ["O", 0.4556, 0.6712, 0.601], ["Hf", 0.9005, 0.9145, 0.9141], ["O", 0.3346, 0.5005, 0.5441], ["O", 0.9916, 0.8306, 0.9555], ["O", 0.7082, 0.9877, 0.8605], ["Hf", 0.4942, 0.474, 0.8315], ["O", 0.6409, 0.6407, 0.4668], ["O", 0.4453, 0.7377, 0.7126], ["La", 0.8154, 0.4554, 0.6921], ["O", 0.0555, 0.1571, 0.478], ["O", 0.3928, 0.2596, 0.9575], ["O", 0.1242, 0.6495, 0.9785], ["Hf", 0.1071, 0.1286, 0.8468], ["Hf", 0.8438, 0.3653, 0.9165], ["O", 0.3343, 0.0284, 0.7133], ["O", 0.5069, 0.4554, 0.4878], ["Hf", 0.2816, 0.1254, 0.9279], ["La", 0.7836, 0.844, 0.6926], ["O", 0.8773, 0.5318, 0.9041], ["O", 0.963, 0.2081, 0.812], ["O", 0.2458, 0.7961, 0.782], ["O", 0.8861, 0.9927, 0.7926], ["O", 0.1535, 0.1308, 0.9786], ["La", 0.8091, 0.5609, 0.5091], ["O", 0.6556, 0.8816, 0.5049], ["O", 0.9246, 0.664, 0.6607], ["O", 0.1874, 0.0369, 0.8012], ["O", 0.6687, 0.6341, 0.9745], ["O", 0.8881, 0.7772, 0.8785], ["La", 0.3848, 0.4353, 0.7162], ["La", 0.3077, 0.8905, 0.8427], ["La", 0.8907, 0.7725, 0.8013], ["O", 0.1908, 0.7261, 0.8598], ["O", 0.0305, 0.5632, 0.4816], ["O", 0.6378, 0.856, 0.7501], ["O", 0.4719, 0.1696, 0.5346], ["O", 0.5097, 0.3564, 0.5802], ["La", 0.1327, 0.5682, 0.54], ["Hf", 0.9225, 0.2798, 0.5008], ["O", 0.6853, 0.6407, 0.563], ["La", 0.8219, 0.983, 0.5434], ["O", 0.0171, 0.2001, 0.7189]]}, "definitions": "The barrier for holes is the channel's valence edge less the insulator's, and that for electrons is the insulator's conduction edge less the channel's. By our own rule, the glass's valence edge passes over one filled level for every 20 anions, which in oxides usually puts it 0.2 to 0.7 eV under the highest, and with nitrogen can put it further. Its conduction edge passes over up to as many empty levels that are spread over fewer than ten atoms.", "run_times": ["r²SCAN and HSE06 on the channel's crystal in our DFT code (8 atoms): 85 s on 16 vCPUs (Intel Xeon).", "melt, quench and vibrations of the glass with PET-MAD, 6 runs (99 atoms): 818 to 2,254 s each on 4 vCPUs (AMD EPYC, Intel Xeon).", "r²SCAN relaxation of the glass in our DFT code, 6 runs (99 atoms): 129 to 934 s each on 16 vCPUs (AMD EPYC, Intel Xeon).", "levels of the glass in our DFT code, once with HSE06 and twice with dielectric-dependent PBE0, 6 runs (99 atoms): 466 to 1,230 s each on 16 vCPUs (AMD EPYC, Intel Xeon).", "melt and quench of the insulator on the channel with PET-MAD, 10 runs (221 atoms): 504 to 1,746 s each on 16 vCPUs (AMD EPYC, Intel Xeon).", "r²SCAN relaxation of the stack in our DFT code, 10 runs (221 atoms): 222 to 866 s each on 16 vCPUs (AMD EPYC, Intel Xeon)."]}